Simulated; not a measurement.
{"formula": "GaAsO4", "space_group": "Cmcm", "property": "band gap", "method": {"name": "HSE06, without phonons or spin–orbit coupling, but for the values that name the coupling", "program": "dft", "known_error": "In our tests on crystals other than halides to which it gave 4 to 6 eV, HSE06 missed 14 measured band gaps by 0.4 eV on average, nearly always too narrow, and 28 edges of absorption by as much, either way."}, "notes": ["Coordinates of k are in the reciprocal axes of the conventional cell."], "caution": "The crystal's structure or ground state is in some doubt; see the notes after the results.", "values": {"band_gap_eV": 4.01, "gap_type": "indirect", "valence_top_at": "zone-boundary point k = (0, 1, 0)", "conduction_bottom_at": "Γ", "least_direct_gap_eV": 4.13, "least_direct_gap_at": "Γ", "band_gap_with_spin_orbit_eV": 4.02}, "structure": {"cell": {"a": 5.404, "b": 7.933, "c": 6.24}, "sites": [["Ga", "4a", 0, 0, 0], ["As", "4c", 0, 0.3479, 0.25], ["O", "8f", 0, 0.2368, 0.0241], ["O", "8g", 0.2447, 0.9781, 0.25]], "relaxed_in": "r²SCAN", "starting_structure": "a calculated one from the Alexandria database"}, "ground_state": {"method": "r²SCAN", "program": "dft", "energy_above_hull_meV_per_atom": 19, "band_gap_eV": 2.76, "magnetic_order": "none"}, "notes_on_the_results": {"notes": ["The gap with spin–orbit coupling is HSE06's, plus the 0.01 eV that the coupling adds to the gap in r²SCAN on this structure.", "The remaining notes are on the crystal's structure and ground state.", "The crystal lies 19 meV per atom above another structure of this formula, a measured one (COD 1518033) in space group P3_121."]}, "run_times": {"this_property": ["HSE06 single point with band energies (12 atoms, 84 k-points, bands at 2 k-points): 27 s on 16 vCPUs (Intel Xeon).", "r²SCAN+SOC single point with band energies (12 atoms, 72 k-points, with a search for the band edges over many further k-points): 12 s on 16 vCPUs (Intel Xeon).", "Together these used 10 vCPU-minutes.", "Of these, the runs added for a study of the band edges with spin–orbit coupling (methods run: r²SCAN+SOC) used 3.2 vCPU-minutes.", "A calculation may also rest on runs that weren't added for it."]}}